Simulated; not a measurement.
{"formula": "Pb2InI5", "space_group": "I4/mcm", "property": "relaxed structure and formation energy", "method": {"name": "r²SCAN+rVV10", "program": "dft", "known_error": "On compounds with a large volume per atom in our tests, it missed measured formation enthalpies by 0.06 eV per atom and volumes by 1.7% on average. Its competing phases and elements may have used one too. Put on one zero, their energies agreed within 0.13 meV per atom in nine of ten, but about one magnetic run in fifty ended in another state."}, "notes": ["A learned potential took the relaxation's first steps, and DFT finished it. No distortion of lower symmetry was looked for, except any that an order of spins or orbitals brings, so the crystal may be unstable against one.", "The values with spin–orbit coupling rest on a further run, with no atom moved. All the others leave it out. In our tests on four compounds of Pb, formation energies lay 0.12 eV per atom below measured enthalpies on average without the coupling, and 0.03 below with it.", "The hull is built from a list of measured and predicted phases of these elements, in the same method. Most of those were relaxed by a learned potential and then loosely by DFT, which in a few left the potential's cell as it was.", "Without spin–orbit coupling, which lowers free atoms of Tl, Pb, Bi and Po, the cohesive energy is too high.", "A label such as I1 counts that element's sites, in the structure's order.", "The formation energy is relative to fcc Pb, fcc In and solid I₂.", "Our list of phases has no other structure of this formula, so none was compared.", "Without spin–orbit coupling, the gap in r²SCAN+rVV10 of a halide of Tl or Pb is typically about 10% too narrow.", "With spin–orbit coupling a gap in r²SCAN+rVV10 is usually too narrow, so it needn't be nearer the real one than the gap without."], "structure": {"cell": {"a": 8.856, "c": 15.089}, "sites": [["Pb", "8h", 0.1605, 0.6605, 0], ["In", "4a", 0, 0, 0.25], ["I", "4c", 0, 0, 0], ["I", "16l", 0.1565, 0.6565, 0.3575]], "relaxed_in": "r²SCAN+rVV10", "before_relaxation": {"source": "a calculated one from the Materials Project", "space_group": "I4/mcm", "cell": {"a": 9.01, "c": 15.572}, "sites": [["Pb", "8h", 0.1634, 0.6634, 0], ["In", "4a", 0, 0, 0.25], ["I", "4c", 0, 0, 0], ["I", "16l", 0.1565, 0.6565, 0.3608]]}}, "values": {"formation_energy_eV_per_atom": -0.663, "energy_above_hull_meV_per_atom": 16, "cohesive_energy_eV_per_atom": 2.68, "band_gap_eV": 2.05, "gap_is_direct": false, "least_direct_gap_eV": 2.08, "density_g_per_cm3": 6.53, "volume_Å3_per_atom": 36.98, "magnetic_order": "none", "formation_energy_with_spin_orbit_eV_per_atom": -0.592, "band_gap_with_spin_orbit_eV": 1.64, "least_direct_gap_with_spin_orbit_eV": 1.68, "dimensions_of_bonding": 3, "is_polar": false, "nearest_neighbours_Å": {"Pb–I": 3.14, "In–I": 3.72}, "neighbours": {"Pb": "8 I (2 at 3.14, 2 at 3.33 and 4 at 3.54 Å)", "In": "10 I (8 at 3.72 and 2 at 3.77 Å)", "I1": "4 Pb at 3.33 Å and 2 In at 3.77 Å", "I2": "3 Pb (1 at 3.14 and 2 at 3.54 Å) and 2 In at 3.72 Å"}, "lowest_mixture_of_other_formulas": [{"formula": "PbI2", "space_group": "P6_3mc", "share_of_atoms": 0.75, "formation_energy_eV_per_atom": -0.732, "structure_is_from": "the Materials Project"}, {"formula": "InI", "space_group": "Cmcm", "share_of_atoms": 0.25, "formation_energy_eV_per_atom": -0.522, "structure_is_from": "the Materials Project"}], "energy_above_that_mixture_meV_per_atom": 16}, "notes_on_the_results": {"notes": ["Through its 8 I, Pb shares faces with 5 Pb and 4 In, and corners with 2 Pb and 4 In. Through its 10 I, In shares faces with 8 Pb, edges with 4 In, and corners with 8 Pb and 2 In.", "The relaxed crystal is itself among the listed phases, one from the Materials Project, and the Materials Project or the COD lists a sample in its space group.", "No moments survive from a start with parallel spins.", "The band gap is indirect, from Γ to the zone-boundary point k = (0, 0, 1). The least direct gap lies at Γ. Here k is in the reciprocal axes of the conventional cell."]}, "run_times": {"relaxation_and_ground_state": ["r²SCAN+rVV10 single point, 2 runs (16 atoms, 16 k-points): 14 s and 24 s (spin-polarised) on 4 vCPUs (AMD EPYC).", "r²SCAN+rVV10 relaxation (16 atoms, 16 k-points, 7 steps): 38 s on 4 vCPUs (AMD EPYC).", "r²SCAN+rVV10 relaxation (16 atoms, 75 k-points, 2 steps): 13 s on 16 vCPUs (AMD EPYC).", "r²SCAN+rVV10 single point with band energies, 2 runs (16 atoms, 16 k-points): 11 s (bands at 26 k-points) and 13 s (bands at 38 k-points) on 16 vCPUs (AMD EPYC).", "r²SCAN+rVV10+SOC single point with band energies, 2 runs (16 atoms, 16 k-points): 25 s (bands at 9 k-points) and 43 s (with a search for the band edges over many further k-points) on 16 vCPUs (AMD EPYC).", "Together these used 33 vCPU-minutes."]}}